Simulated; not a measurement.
{"formula": "AgCd2AlTe4", "space_group": "I-42m", "property": "point defect", "of": {"defect": "Te vacancy"}, "method": {"name": "HSE06 supercell at one k-point, with the atoms held where r²SCAN+rVV10 left them after a search in PBEsol, and corrected for its size", "program": "VASP 6.6.1, with our DFT code for the band gap and the permittivities, and pydefect 0.10.1 for the correction", "known_error": "Seven anion vacancies' levels were 0.5 eV from measured ones on average."}, "notes": ["Charges from +2 to −4 were calculated, in a supercell of 48 atoms whose images lie 11.9 Å apart. There, at one mean-value k-point, away from Γ, VASP relaxed 25 defect structures with PBEsol, and then, with r²SCAN+rVV10, the best at each charge that the defect held. A relaxation stops, often at its first step in the second functional, once it is predicted to gain under 4 meV more in the first or 8 meV in the second, and that gain is counted. One that runs out of steps may have up to 50 meV left. The size correction (after Kumagai and Oba) uses a static permittivity of 9.9 to 10.2 by axis.", "Only the nearest neighbours are listed, so longer bonds may be left out.", "The remaining notes are on the crystal's structure and ground state.", "r²SCAN+rVV10 puts Cu's and Ag's filled d levels too high, so such a compound's gap is typically 0.6 to 1.1 eV too narrow, and can close.", "With spin–orbit coupling a gap in r²SCAN+rVV10 is usually too narrow, so it needn't be nearer the real one than the gap without."], "caution": "Some of these results are doubtful; see the notes after them.", "structure": {"cell": {"a": 6.43, "c": 12.526}, "sites": [["Ag", "2a", 0, 0, 0], ["Cd", "4d", 0, 0.5, 0.25], ["Al", "2b", 0, 0, 0.5], ["Te", "8i", 0.2391, 0.2391, 0.3825]], "relaxed_in": "r²SCAN+rVV10", "starting_structure": "a calculated one, made by putting other elements into a structure from the Materials Project or the Crystallography Open Database and relaxing it with the learned potential PET-OMat"}, "values": {"host_band_gap_eV": 1.82, "stable_charges": [2, 0, -2], "transition_levels": [{"charges": "+2/0", "above_valence_band_eV": 0.7, "below_conduction_band_eV": 1.13}, {"charges": "0/-2", "above_valence_band_eV": 1.57, "below_conduction_band_eV": 0.25}]}, "ground_state": {"method": "r²SCAN+rVV10", "program": "our DFT code", "energy_above_hull_meV_per_atom": 1, "magnetic_order": "none"}, "notes_on_the_results": {"notes": ["VASP then ran HSE06 on six of the defect's structures and on the perfect cell, with the atoms held. Those are the states that were stable in r²SCAN or might become so, and the hybrid hasn't tested any other charge. The valence-band top is the perfect cell's highest level, moved by r²SCAN's step from its k-point to the true top, and the gap of 1.8 eV is HSE06's by our DFT code. These values leave out spin–orbit coupling, which narrows the ground state's gap by 0.20 eV.", "As the Fermi level rises through the gap, the defect's charge goes from +2 to 0, then −2. (+2/0) lies 0.70 eV above the valence-band top and 1.13 eV below the conduction-band bottom. It takes more than one electron at once (negative U), and there the charge +1 lies 0.38 eV higher. (0/−2) lies 1.57 eV above the valence-band top and 0.25 eV below the conduction-band bottom. It takes more than one electron at once (negative U), and there the charge −1 lies 0.12 eV higher.", "Counting from the valence-band top, the study from r²SCAN+rVV10's energies, in the same gap, has (+2/0) at 0.53 eV; (0/−2) at 1.38 eV.", "At a charge of +2, its nearest Al (at first 2.63 Å away) moves about 0.7 Å outwards, its nearest Ag (at first 2.79 Å away) moves about 0.65 Å outwards, and its 2 nearest Cd (at first 2.82 Å away) move about 0.7 Å outwards. At a charge of 0, one Cd atom nearby moves 1.3 Å towards the site, and then has 1 Al at 2.75 Å and 2 Te at 2.97 to 3.03 Å, while one other Cd atom moves 0.7 Å away from the site. At a charge of −2, one Cd atom nearby moves 2.1 Å towards the site, and then has 1 Al at 2.65 Å, 1 Ag at 2.84 Å and 1 Cd at 2.89 Å, while one other Cd atom moves 1.6 Å.", "That near the conduction-band bottom, and at so high a charge, (0/−2) may not lie in the gap at all, given the error of the correction for the cell's size."]}, "run_times": {"this_property": ["Our DFT code, r²SCAN single point, 2 runs (8 atoms): 5 s (32 k-points) and 8 s (147 k-points) on 4 vCPUs.", "Our DFT code, r²SCAN single point with band energies, 3 runs (8 atoms): from 6 s (32 k-points, bands at 3 k-points) to 9 s (75 k-points, bands at 4 k-points) on 4 vCPUs, summing to 24 s.", "Our DFT code, HSE06 single point with band energies (8 atoms, 75 k-points, bands at 1 k-point): 62 s on 16 vCPUs (AMD EPYC).", "Our DFT code, r²SCAN DFPT Γ-point phonons, permittivity and Born charges with their ground state (8 atoms, 5×5×5 k-mesh, further k-points of its own for the field's response): 63 s on 16 vCPUs (AMD EPYC).", "pydefect, finite-size charge corrections, 35 runs: 2 to 3 s each on 4 vCPUs, summing to 71 s.", "Its runs, timed or not, include those on the perfect crystal, and the semilocal search for the defect's structures."]}}